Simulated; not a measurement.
{"formula": "LiInSbS4", "space_group": "Imma", "property": "band gap", "method": {"name": "HSE06, without phonons or spin–orbit coupling, but for the values that name the coupling", "program": "dft", "known_error": "In our tests HSE06 closed several narrow gaps, of up to 0.3 eV, and an optical one of 0.75 eV. A zero can also be false where the real crystal has a lower symmetry."}, "notes": ["The calculation keeps the crystal's symmetry, so it could miss a gap that needs orbitals or charges to order, or atoms to pair."], "structure": {"cell": {"a": 7.566, "b": 7.583, "c": 10.91}, "sites": [["Li", "4e", 0, 0.25, 0.6156], ["In", "4a", 0, 0, 0], ["Sb", "4c", 0.25, 0.25, 0.25], ["S", "8h", 0, 0.0056, 0.244], ["S", "8i", 0.2366, 0.25, 0.0089]], "relaxed_in": "r²SCAN", "starting_structure": "a calculated one from the Alexandria database"}, "values": {"band_gap_eV": 0.0, "band_gap_with_spin_orbit_eV": 0.0}, "ground_state": {"method": "r²SCAN", "program": "dft", "energy_above_hull_meV_per_atom": 52, "band_gap_eV": 0.0, "band_gap_with_spin_orbit_eV": 0.0, "magnetic_order": "none"}, "notes_on_the_results": {"notes": ["When HSE06 is made self-consistent with spin–orbit coupling, there is still no gap."]}, "run_times": {"this_property": ["HSE06 single point with band energies (14 atoms, 48 k-points, bands at 6 k-points): 12 s on 16 vCPUs (AMD EPYC).", "r²SCAN+SOC single point with band energies (14 atoms, 108 k-points, with a search for the band edges over many further k-points): 14 s on 16 vCPUs (Intel Xeon).", "HSE06+SOC single point with band energies (14 atoms, 48 k-points, bands at 2 k-points): 2.0 min on 32 vCPUs (Intel Xeon).", "Together these used 72 vCPU-minutes."]}}